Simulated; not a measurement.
{"formula": "BiSbS3", "space_group": "Pnma", "property": "dielectric response", "method": {"name": "r²SCAN perturbation theory for the field, and r²SCAN+rVV10 finite displacements for the vibrations, at 0 K", "program": "dft", "known_error": "In our tests of r²SCAN on salts of Pb or Bi, without spin–orbit coupling, the static permittivity was typically 17% from the measured one and up to 68% (12 crystals), and the electronic permittivity was typically 26% too low where it was over 10 (6 crystals)."}, "notes": ["The indices and the reflectance, at normal incidence, hold well below the gap and above the vibrations, and the polarisability is by Clausius and Mossotti's relation. A single permittivity is a mean over directions, and the single index and the reflectance follow from the mean electronic permittivity. The principal indices are listed lowest first, and the birefringence is their spread.", "Tensors have x along a and y in the plane of a and b, and a Born tensor is that of the atom at its site's listed position, with a row for each direction of the field. An element's sites are numbered in the structure's order.", "The listed frequencies are harmonic, at Γ and transverse, with each degenerate set given once. Stability away from Γ wasn't calculated.", "The remaining notes are on the crystal's structure and ground state.", "Without spin–orbit coupling, the gap in r²SCAN+rVV10 of a compound of Pb, Bi or Po can be far wider than the real one, as it is in PbTe and Bi₂Te₃.", "With spin–orbit coupling a gap in r²SCAN+rVV10 is usually too narrow, so it needn't be nearer the real one than the gap without."], "caution": "Some of these results are doubtful; see the notes after them.", "structure": {"cell": {"a": 10.571, "b": 3.935, "c": 12.783}, "sites": [["Bi", "4c", 0.1668, 0.25, 0.0334], ["Sb", "4c", 0.0325, 0.25, 0.6404], ["S", "4c", 0.1383, 0.25, 0.4653], ["S", "4c", 0.3216, 0.25, 0.2059], ["S", "4c", 0.4641, 0.25, 0.6245]], "relaxed_in": "r²SCAN+rVV10", "starting_structure": "a calculated one from the Alexandria database"}, "values": {"static_permittivity": 47.8, "electronic_permittivity": 10.4, "ionic_permittivity": 37.3, "refractive_index": 3.23, "principal_refractive_indices": [2.83, 3.321, 3.506], "birefringence": 0.677, "reflectance_below_the_gap": 0.278, "electronic_polarisability_Å3_per_formula_unit": 24.1, "static_permittivity_tensor": [[62.7, 0, 0], [0, 61.2, 0], [0, 0, 19.5]], "electronic_permittivity_tensor": [[11.0, 0, 0], [0, 12.3, 0], [0, 0, 8.01]], "born_charges_e": [{"site": "Bi", "mean": 4.93, "tensor": [[6.99, 0, 1.5], [0, 5.78, 0], [0.34, 0, 2.01]]}, {"site": "Sb", "mean": 4.43, "tensor": [[3.36, 0, 0.23], [0, 5.83, 0], [-0.07, 0, 4.1]]}, {"site": "S1", "mean": -3.21, "tensor": [[-3.54, 0, -0.79], [0, -3.8, 0], [-0.53, 0, -2.29]]}, {"site": "S2", "mean": -2.84, "tensor": [[-3.12, 0, -1.08], [0, -4.04, 0], [-0.1, 0, -1.36]]}, {"site": "S3", "mean": -3.3, "tensor": [[-3.69, 0, -0.19], [0, -3.76, 0], [-0.15, 0, -2.46]]}], "infrared_active_frequencies_cm-1": [16, 42, 52, 56, 58, 90, 92, 117, 125, 140, 195, 199, 205, 220, 222, 228, 247, 259, 268, 285, 302, 311], "permittivity_that_each_adds": [1.18, 4.51, 0.0, 0.36, 1.35, 0.03, 6.51, 15.6, 5.34, 0.06, 0.01, 0.59, 0.6, 0.27, 0.09, 0.13, 0.38, 0.06, 0.06, 0.02, 0.12, 0.01], "other_optical_frequencies_cm-1": [13, 35, 43, 46, 49, 54, 55, 56, 62, 71, 86, 99, 108, 111, 119, 155, 168, 170, 176, 177, 188, 193, 193, 196, 221, 224, 226, 226, 256, 256, 264, 269, 283, 286, 292], "highest_polar_longitudinal_frequency_cm-1": 314}, "ground_state": {"method": "r²SCAN+rVV10", "program": "dft", "energy_above_hull_meV_per_atom": 25, "magnetic_order": "none"}, "notes_on_the_results": {"notes": ["Of the 37.3 that the ions add to the mean permittivity, 15.6 comes from the vibration at 117 cm⁻¹ (kinetic energy 78% S and 13% Sb), 6.51 from that at 92 cm⁻¹ (46% Bi, 30% S and 24% Sb) and 5.34 from that at 125 cm⁻¹ (71% S and 27% Sb). The lowest vibration that adds 0.1 or more is at 16 cm⁻¹ (51% Bi, 29% Sb and 20% S), and adds 1.18. The polar vibrations' mean frequency, weighted by what each adds and taken over inverse squares, is 61 cm⁻¹.", "The lowest optical vibration's kinetic energy is 54% Bi, 25% Sb and 20% S, and the highest one's 84% S and 12% Sb.", "The lowest frequency is too near zero to tell whether the crystal would distort, since for such a vibration a real one under 20 cm⁻¹ can't be told from an imaginary one.", "With so narrow a gap the electronic permittivity can be far off.", "The structure's symmetry forbids piezoelectricity.", "The remaining notes are on the crystal's structure and ground state.", "Another structure of this formula, one from the Materials Project in space group Pnma too but with its atoms arranged differently, lies 23 meV per atom below the crystal."]}, "run_times": {"this_property": ["r²SCAN+rVV10 finite-difference Γ-point phonons with their ground state (20 atoms, 32 k-points): 2.4 min on 16 vCPUs (AMD EPYC).", "r²SCAN DFPT permittivity and Born charges with their ground state (20 atoms, 32 k-points, further k-points of its own for the field's response): 80 s on 16 vCPUs (AMD EPYC).", "Together these used 59 vCPU-minutes."]}}